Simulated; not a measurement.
{"formula": "K2AgSb", "space_group": "Cmcm", "property": "relaxed structure and formation energy", "method": {"name": "r²SCAN+rVV10", "program": "our DFT code", "known_error": "On compounds with a large volume per atom in our tests, it missed measured formation enthalpies by 0.06 eV per atom and volumes by 1.7% on average. Its competing phases and elements may have used one too. Put on one zero, their energies agreed within 0.13 meV per atom in nine of ten, but about one magnetic run in fifty ended in another state."}, "notes": ["A learned potential took the relaxation's first steps, and DFT finished it. No distortion of lower symmetry was looked for, except any that an order of spins or orbitals brings, so the crystal may be unstable against one.", "The values with spin–orbit coupling rest on a further run, with no atom moved. All the others leave it out.", "The hull is built from a list of measured and predicted phases of these elements, in the same method. Most of those were relaxed by a learned potential and then loosely by DFT, which in a few left the potential's cell as it was.", "In our tests the cohesive energies of 22 transition metals missed by 0.4 eV per atom on average, and a compound carries its elements' errors in proportion.", "The formation energy is relative to bcc K, fcc Ag and rhombohedral Sb.", "Our list of phases has no other structure of this formula, so none was compared.", "The gap in r²SCAN+rVV10 is typically 20 to 30% too narrow, by our tests."], "structure": {"cell": {"a": 10.384, "b": 8.283, "c": 6.199}, "sites": [["K", "8g", 0.1719, 0.3526, 0.25], ["Ag", "4a", 0, 0, 0], ["Sb", "4c", 0, 0.7338, 0.25]], "relaxed_in": "r²SCAN+rVV10", "before_relaxation": {"source": "a measured one from the Crystallography Open Database", "space_group": "C222_1", "cell": {"a": 8.29, "b": 10.44, "c": 6.28}, "sites": [["K", "8c", 0.1461, 0.1717, 0.01], ["Ag", "4b", 0, 0.4977, 0.25], ["Sb", "4a", 0.763, 0, 0]]}}, "values": {"formation_energy_eV_per_atom": -0.481, "energy_above_hull_meV_per_atom": 0, "cohesive_energy_eV_per_atom": 2.43, "band_gap_eV": 1.4, "gap_is_direct": false, "least_direct_gap_eV": 1.61, "density_g_per_cm3": 3.83, "volume_Å3_per_atom": 33.32, "magnetic_order": "none", "formation_energy_with_spin_orbit_eV_per_atom": -0.481, "band_gap_with_spin_orbit_eV": 1.37, "least_direct_gap_with_spin_orbit_eV": 1.57, "dimensions_of_bonding": 3, "is_polar": false, "nearest_neighbours_Å": {"Ag–Sb": 2.7, "K–Sb": 3.55}, "neighbours": {"K": "4 Sb (1 at 3.55, 1 at 3.63 and 2 at 3.65 Å), 7 K (5 at 3.57 to 3.95 and 2 at 4.45 Å) and 4 Ag (2 at 3.76 and 2 at 3.94 Å)", "Ag": "2 Sb at 2.70 Å (180° apart), 2 Ag at 3.10 Å and 8 K (4 at 3.76 and 4 at 3.94 Å)", "Sb": "2 Ag at 2.70 Å (70° apart) and 8 K (2 at 3.55, 2 at 3.63 and 4 at 3.65 Å)"}, "lowest_mixture_of_other_formulas": [{"formula": "K5AgSb2", "space_group": "R-3m", "share_of_atoms": 0.5, "formation_energy_eV_per_atom": -0.515, "structure_is_by_analogy": true}, {"formula": "K3Ag3Sb2", "space_group": "R-3m", "share_of_atoms": 0.5, "formation_energy_eV_per_atom": -0.398, "structure_is_by_analogy": true}], "energy_above_that_mixture_meV_per_atom": -25}, "measured": ["Measured at an unlisted temperature, in space group C222_1: a = 8.290 Å, b = 10.440 Å and c = 6.280 Å (Zeitschrift für Naturforschung B 32, 745, 1977; COD 7209345). The relaxed volume is 1.9% smaller. The relaxed crystal is more symmetric than the measured one: its cell's shape differs by strains of up to 0.7%, and its atoms are displaced by up to 0.06 Å.", "Measured on K2AgSb (C2221): volume 33.97 Å³/atom (diffraction)."], "repeats": [{"of": "relaxation and ground state", "report": ["VASP relaxed K₂AgSb again in r²SCAN+rVV10, from our DFT code's structure but with its own starting spins, with VASP's own PAW files and energies of the elements. Our DFT code's values are in brackets.", "It has space group Cmcm, with a = 10.375 Å (10.384 Å), b = 8.266 Å (8.283 Å), c = 6.219 Å (6.199 Å), and no atom shifted by more than 0.005 Å within the cell.", "Formation energy: −0.483 eV per atom (−0.481).", "Volume: 33.33 Å³ per atom (33.32).", "Gap: 1.39 eV (1.40)."], "run_times": {"this_calculation": ["The learned potential PET-OMat, finite-difference Hessian to precondition DFT's relaxation (8 atoms): 11 s on 4 vCPUs (Intel Xeon)."]}}], "notes_on_the_results": {"notes": ["The crystal's relaxation began in space group C222_1 with 8 atoms in the primitive cell, and ended within 0.03 Å of the higher symmetry of space group Cmcm.", "The relaxed crystal is itself among the listed phases, one from the Materials Project, and the Materials Project or the COD lists a sample in its space group.", "No moments survive from a start with parallel spins.", "The band gap is indirect, from the zone-boundary point k = (1, 0, 0) to Γ. The least direct gap lies at Γ. Here k is in the reciprocal axes of the conventional cell."]}, "run_times": {"relaxation_and_ground_state": ["Our DFT code, r²SCAN+rVV10 single point, 3 runs (8 atoms): from 6 s (24 k-points) to 17 s (36 k-points, spin-polarised) on 4 vCPUs (AMD EPYC), summing to 35 s.", "Our DFT code, r²SCAN+rVV10 relaxation (8 atoms, 36 k-points, 6 steps): 22 s on 4 vCPUs (AMD EPYC).", "Our DFT code, r²SCAN+rVV10 single point with band energies, 2 runs (8 atoms, 36 k-points): 11 s (bands at 32 k-points) and 16 s (bands at 67 k-points) on 4 vCPUs (AMD EPYC).", "Our DFT code, r²SCAN+rVV10+SOC single point with band energies (8 atoms, 24 k-points, bands at 11 k-points): 11 s on 16 vCPUs (AMD EPYC).", "Together these used 8.5 vCPU-minutes."]}}